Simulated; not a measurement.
{"formula": "NaTlSr2Cl6", "space_group": "R3", "property": "effective masses", "method": {"name": "r²SCAN+rVV10 without spin–orbit coupling or phonons, as the bare bands' conductivity masses, averaged over each edge's carriers at 300 K", "program": "The DFT code and BoltzTraP2 26.3.1"}, "notes": ["A carrier's mass is the harmonic mean over directions.", "The distance to the next band is the least at one k-point, among the states within 0.1 eV of the edge.", "Spin–orbit coupling on its heavy atoms can change the masses markedly.", "Coordinates of k are in the reciprocal axes of the conventional cell.", "The remaining notes are on the crystal's structure and ground state.", "Without spin–orbit coupling, the gap in r²SCAN+rVV10 of a halide of Tl or Pb is typically about 10% too narrow.", "With spin–orbit coupling a gap in r²SCAN+rVV10 is usually too narrow, so it needn't be nearer the real one than the gap without."], "caution": "Some of these results are doubtful; see the notes after them.", "structure": {"cell": {"a": 7.432, "c": 19.345}, "sites": [["Na", "3a", 0, 0, 0], ["Tl", "3a", 0, 0, 0.4827], ["Sr", "3a", 0, 0, 0.2039], ["Sr", "3a", 0, 0, 0.6941], ["Cl", "9b", 0.0193, 0.3544, 0.2707], ["Cl", "9b", 0.0753, 0.7126, 0.7676]], "relaxed_in": "r²SCAN+rVV10", "starting_structure": "a calculated one from the Alexandria database"}, "values": {"electron_mass_mₑ": 1.1, "electron_masses_by_direction_mₑ": {"in the ab plane": 1.2, "along c": 1.1}, "electron_density_of_states_mass_mₑ": 1.1, "effective_density_of_conduction_states_at_300_K_per_cm3": 2.8e+19, "conduction_bottom_at": "zone-boundary point k = (0, 0, 1.5)", "distance_to_the_next_conduction_band_eV": 1.15, "hole_mass_mₑ": 5.5, "hole_masses_by_direction_mₑ": {"in the ab plane": 7.3, "along c": 3.8}, "hole_density_of_states_mass_mₑ": 6.4, "effective_density_of_valence_states_at_300_K_per_cm3": 4e+20, "valence_top_at": "zone-boundary point k = (0, 0, 1.5)", "distance_to_the_next_valence_band_eV": 0.87}, "ground_state": {"method": "r²SCAN+rVV10", "program": "dft", "energy_above_hull_meV_per_atom": 78, "magnetic_order": "none"}, "notes_on_the_results": {"on_the_method": {"known_error": "We have no test on bands as narrow as its holes', whose masses depend strongly on the functional, and whose real carriers often hop as small polarons."}}, "run_times": {"this_property": ["r²SCAN+rVV10 single point with band energies (10 atoms, 3×3×3 k-mesh, bands at 40 k-points): 29 s on 4 vCPUs (Intel Xeon).", "r²SCAN+rVV10 single point with band energies, 4 runs (10 atoms, 3×3×3 k-mesh): from 12 s (bands at 48 k-points) to 26 s (bands at 320 k-points) on 16 vCPUs (Intel Xeon), summing to 76 s.", "BoltzTraP2, band interpolation and Boltzmann transport (10 atoms, 2 bands, 249 irreducible k-points): 2 s on 4 vCPUs (AMD EPYC).", "Together these used 22 vCPU-minutes."]}}